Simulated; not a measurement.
{"formula": "C24H40O6", "space_group": "P-1", "property": "Bader charges", "method": {"name": "r²SCAN+rVV10, with Bader's analysis of the density", "program": "our DFT code", "known_error": "In our tests on over 100 crystals, our DFT code's and VASP's mean charges of an element differed by 0.01 e in the median, and by about 0.3 e at most, in perchlorates, where our DFT code's match a calculation with all the electrons."}, "notes": ["Sites are numbered by element in the order of the structure's list, and are given only where an element's atoms differ by 0.05 e or more.", "A Bader charge is not an oxidation state: in a salt it's usually smaller, and in an alloy it also counts how the atoms share the space.", "Our own script averages the atoms' charges, and gives any maximum of the density on a bond between two like atoms of a non-metal or metalloid to those atoms.", "The remaining notes are on the crystal's structure and ground state.", "In a crystal of molecules, the gap in r²SCAN+rVV10 was typically 35 to 45% narrower than by G₀W₀ in our tests."], "structure": {"cell": {"a": 6.842, "b": 8.743, "c": 10.224, "alpha": 97.28, "beta": 98.84, "gamma": 104.47}, "sites": [["C", "2i", -0.0236, 0.2371, 0.1461], ["C", "2i", 0.0476, 0.4915, 0.7473], ["C", "2i", 0.064, 0.33, 0.4005], ["C", "2i", 0.0697, 0.3812, 0.2638], ["C", "2i", 0.1245, 0.2493, 0.0464], ["C", "2i", 0.2709, 0.4194, 0.0874], ["C", "2i", 0.2958, 0.9476, 0.3626], ["C", "2i", 0.2964, 0.4453, 0.2418], ["C", "2i", 0.3912, 0.6187, 0.3107], ["C", "2i", 0.4474, 0.8943, 0.287], ["C", "2i", 0.4652, 0.4424, 0.0344], ["C", "2i", 0.4804, 0.9766, 0.1681], ["H", "2i", 0.0184, 0.612, 0.3331], ["H", "2i", -0.0447, 0.1237, 0.1835], ["H", "2i", 0.0486, 0.4486, 0.8428], ["H", "2i", 0.0458, 0.2273, 0.9415], ["H", "2i", 0.0962, 0.7083, 0.5873], ["H", "2i", 0.1757, 0.7582, 0.9017], ["H", "2i", 0.1461, 0.429, 0.4822], ["H", "2i", 0.1315, 0.2306, 0.4107], ["H", "2i", 0.1492, 0.9299, 0.2945], ["H", "2i", 0.2072, 0.5423, 0.7389], ["H", "2i", 0.214, 0.1626, 0.0565], ["H", "2i", 0.1914, 0.5054, 0.0533], ["H", "2i", 0.269, 0.8807, 0.4442], ["H", "2i", 0.3565, 0.075, 0.4047], ["H", "2i", 0.3351, 0.9501, 0.0967], ["H", "2i", 0.4084, 0.064, 0.8831], ["H", "2i", 0.4072, 0.0913, 0.6449], ["H", "2i", 0.4518, 0.3754, 0.389], ["H", "2i", 0.4474, 0.6436, 0.9468], ["H", "2i", 0.465, 0.8938, 0.7988], ["O", "2i", 0.3664, 0.7232, 0.2307], ["O", "2i", 0.4226, 0.3515, 0.2913], ["O", "2i", 0.4782, 0.6564, 0.428]], "relaxed_in": "r²SCAN+rVV10", "starting_structure": "a measured one from the Crystallography Open Database"}, "values": {"mean_charges_e": {"C": 0.22, "H": 0.05, "O": -1.19}, "charges_of_unlike_sites_e": {"C1": 0.0, "C2": -0.03, "C3": -0.02, "C4": 0.06, "C5": 0.01, "C6": 0.06, "C7": -0.02, "C8": 0.55, "C9": 1.64, "C10": 0.44, "C11": -0.05, "C12": -0.01, "H1": 0.0, "H2": 0.0, "H3": 0.0, "H4": 0.0, "H5": 0.0, "H6": 0.0, "H7": 0.02, "H8": 0.02, "H9": 0.01, "H10": 0.04, "H11": 0.01, "H12": 0.02, "H13": 0.02, "H14": 0.05, "H15": 0.01, "H16": 0.02, "H17": 0.05, "H18": 0.62, "H19": 0.03, "H20": 0.05, "O1": -1.15, "O2": -1.17, "O3": -1.25}, "mean_basin_volumes_Å3": {"C": 8.0, "H": 6.5, "O": 15.3}}, "ground_state": {"method": "r²SCAN+rVV10", "program": "our DFT code", "energy_above_hull_meV_per_atom": 116, "magnetic_order": "none"}, "notes_on_the_results": {"notes": ["The basins leave out 6% of the cell, where the density is under 0.001 electrons per bohr³.", "The remaining notes are on the crystal's structure and ground state.", "Its volume ends 6% smaller than in the measured structure from which it began. The calculation leaves out thermal and zero-point expansion."]}, "run_times": {"this_property": ["Our DFT code, r²SCAN+rVV10 single point with Bader charges (70 atoms, 72 k-points): 37 s on 16 vCPUs (AMD EPYC)."]}}